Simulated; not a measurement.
{"formula": "SrCaNi10", "space_group": "Pmmm", "property": "magnetocrystalline anisotropy and orbital moments", "method": {"name": "r²SCAN with spin–orbit coupling, in the projected form, by second variation, summed by tetrahedra, without the spins' canting", "program": "dft", "known_error": "On 20 ferromagnetic metals in our tests, given their measured structures and orders, it had the measured easy direction for 16 and the anisotropy constant within a factor of two for 10, but another order can reverse its sign. r²SCAN has no unique form for spins that can tilt. On 60 random magnets with small cells, in the DFT code but with smearing, older PAW data and coarser k-meshes, the spin–orbit part in its multicollinear form, which we trust less, differed from the projected form's by a median of 21%, and had the other sign for 6."}, "notes": ["The anisotropy field is 2K/M, the magnetic hardness is √(K/μ₀M²), and the bound on the energy product is for a coercivity as large as that field.", "The anisotropy is for 0 K, and includes the dipolar energy. We haven't tested the orbital moments against measurements.", "An element's sites are numbered as they come in the structure.", "The remaining notes are on the crystal's structure and ground state.", "r²SCAN can give a metal moments that are too large, or that the real one lacks, and can choose the wrong order."], "values": {"anisotropy_constant_MJ_per_m3": 0.91, "anisotropy_energy_meV_per_magnetic_atom": 0.094, "easy_axis": "a", "direction_is_clear_of_the_k_point_error": true, "anisotropy_field_T": 6.5, "magnetic_hardness_parameter": 3.03, "bound_on_the_energy_product_kJ_per_m3": 25, "spin_magnetisation_T": 0.35, "orbital_moments_μB": {"spins along a": {"Sr": -0.003, "Ca": -0.002, "Ni1": 0.047, "Ni2": 0.053, "Ni3": 0.052, "Ni4": 0.051, "Ni5": 0.049}, "spins along c": {"Sr": -0.001, "Ca": -0.001, "Ni1": 0.043, "Ni2": 0.046, "Ni3": 0.053, "Ni4": 0.056, "Ni5": 0.039}}}, "structure": {"cell": {"a": 3.89, "b": 4.949, "c": 8.584}, "sites": [["Sr", "1a", 0, 0, 0], ["Ca", "1g", 0, 0.5, 0.5], ["Ni", "1d", 0.5, 0, 0.5], ["Ni", "1f", 0.5, 0.5, 0], ["Ni", "2q", 0, 0, 0.3394], ["Ni", "2r", 0, 0.5, 0.1737], ["Ni", "4v", 0.5, 0.2528, 0.2552]], "relaxed_in": "r²SCAN", "starting_structure": "a calculated one from the Alexandria database"}, "ground_state": {"method": "r²SCAN", "program": "dft", "energy_above_hull_meV_per_atom": 22, "magnetic_order": "ferromagnetic"}, "notes_on_the_results": {"notes": ["Spin–orbit coupling is added to the collinear state by second variation. In r²SCAN the spin moments within atomic spheres are Sr −0.05, Ca −0.05, Ni1 0.61, Ni2 0.63, Ni3 0.56, Ni4 0.56, Ni5 0.61 μB.", "The easiest direction is a. Spins along c cost 0.094 meV per magnetic atom more, and along b, the hardest, 0.095. The barrier between the first two is K = 0.91 MJ/m³, to within about 0.09 from the k-points and how they are summed.", "In meV per magnetic atom, the energy along c less that along a is made of +0.111 from spin–orbit coupling in second variation with smearing, −0.018 from removing the smearing and +0.002 from the dipolar fields between the atoms (without a sample's shape). Half the change in each element's spin–orbit energy is Sr +0.002, Ca +0.000, Ni +0.108. That splits what two elements cause together equally between them, and would add up to the first part if second order were exact.", "Orbital moments are means over a site's atoms, projected on orthogonalised (Löwdin) atomic orbitals, in second variation, and positive where parallel to the atom's spin.", "The dipolar part is summed over the spin density of the run without spin–orbit coupling. It leaves out each atom's field on itself, taking an atom to be all the points that lie nearest to it.", "In its projected form, r²SCAN sees the spin density only along the direction that is being tested, so a tilt of the spins away from that direction has no exchange field. Symmetry lets the spins cant when they lie along some of these directions. The projected form leaves out the energy of that canting, which can exceed the whole anisotropy, and reverse its sign.", "The finest k-mesh has 6,912 points. The directions' energies are summed on it by tetrahedra, which have no smearing but converge more slowly with the k-mesh. The density, the spin and orbital moments and the elements' shares have a Gaussian smearing of 0.1 eV. The PAW data and the cutoff, of 528 eV, are the defaults of the DFT code."]}, "run_times": {"this_property": ["r²SCAN single point (12 atoms, 256 k-points, spin-polarised): 46 s on 8 vCPUs (Intel Xeon).", "NumPy and SciPy, dipolar sum over the spin density: 8 s on 8 vCPUs (Intel Xeon).", "r²SCAN single point with force-theorem magnetic anisotropy, continued from the converged state, 2 runs (12 atoms, 256 k-points, spin-polarised): 7.7 min (2,048-point k-mesh for the non-self-consistent bands) and 18 min (6,912-point k-mesh for the non-self-consistent bands) on 8 vCPUs (Intel Xeon).", "Together these used 3.5 vCPU-hours."]}}